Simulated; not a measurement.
{"formula": "Tl4Er3ScS8", "space_group": "R-3m", "property": "Bader charges", "method": {"name": "r²SCAN+rVV10, with Bader's analysis of the density", "program": "our DFT code", "known_error": "In our tests on ten compounds of lanthanides with 4f in the core, our DFT code's charge on the lanthanide was 0.03 to 0.08 e higher than VASP's, and no other element's differed by more."}, "notes": ["A Bader charge is not an oxidation state: in a salt it's usually smaller, and in an alloy it also counts how the atoms share the space.", "Our own script averages the atoms' charges, and gives any maximum of the density on a bond between two like atoms of a non-metal or metalloid to those atoms.", "The values leave out spin–orbit coupling.", "The remaining notes are on the crystal's structure and ground state.", "Er is calculated as trivalent, with its 4f electrons held in the core, so their moment and levels are left out. Its PAW file is pslibrary's, regenerated with an added f projector that was set by agreement with VASP.", "The gap in r²SCAN+rVV10 is typically 20 to 30% too narrow, by our tests.", "With spin–orbit coupling a gap in r²SCAN+rVV10 is usually too narrow, so it needn't be nearer the real one than the gap without.", "The ground state's values with spin–orbit coupling are our DFT code's without it, plus the changes that VASP finds in r²SCAN, since our DFT code can't add it with our PAW files that hold 4f electrons in the core."], "caution": "The crystal's structure or ground state is in some doubt; see the notes after the results.", "structure": {"cell": {"a": 7.804, "c": 22.37}, "sites": [["Tl", "3a", 0, 0, 0], ["Tl", "9e", 0.5, 0, 0], ["Er", "9d", 0.5, 0, 0.5], ["Sc", "3b", 0, 0, 0.5], ["S", "6c", 0, 0, 0.2331], ["S", "18h", 0.1621, 0.8379, 0.565]], "relaxed_in": "r²SCAN+rVV10", "starting_structure": "a calculated one from the Alexandria database"}, "values": {"mean_charges_e": {"Tl": 0.62, "Er": 1.95, "Sc": 1.88, "S": -1.28}, "mean_basin_volumes_Å3": {"Tl": 28.5, "Er": 14.7, "Sc": 10.5, "S": 28.1}}, "ground_state": {"method": "r²SCAN+rVV10", "program": "our DFT code", "energy_above_hull_meV_per_atom": 6, "magnetic_order_without_4f_moments": "none"}, "notes_on_the_results": {"notes": ["The remaining notes are on the crystal's structure and ground state.", "The ground state's band edges weren't searched for again with spin–orbit coupling, so its gap with that may be too wide."]}, "run_times": {"this_property": ["Our DFT code, r²SCAN+rVV10 single point with Bader charges (16 atoms, 100 k-points): 20 s on 4 vCPUs (AMD EPYC)."]}}